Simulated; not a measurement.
{"formula": "Ca2TiWO6", "space_group": "P2_1/c", "property": "magnetic ordering temperature, exchange couplings and magnons", "method": {"name": "r²SCAN+U (U = 1.4 eV on Ti and 3 eV on W) fit to collinear orders' energies, with a classical Monte Carlo", "program": "The DFT code and UppASD 6.0.2", "known_error": "On oxides and fluorides with a U it was mostly too low, and came within a quarter of the measured ordering temperature for 7 of 9 in our first test but only 1 of 11 in a second, where it gave 0.1 to 2 times the measured one, and it was far too high for a ferromagnetic iodide."}, "notes": ["These values belong to the calculated collinear order, which may well not be the real one, and another order would have others.", "The couplings are from the energies of collinear orders, with the relaxed crystal held. 18 runs were made, in cells of up to 40 atoms. The k-meshes have 45 to 90 points.", "The model leaves out anisotropy, which can hold a collinear order against a small gain.", "The Curie–Weiss temperature is much rougher than an ordering temperature, and can have the wrong sign where couplings compete.", "A coupling's neighbours are the number of such pairs that an atom of its first site has, on average.", "With the same couplings, quantum spins S would have mean-field and Curie–Weiss temperatures (S + 1)/S times as large as these classical ones.", "With a U the couplings and magnons may still be too strong. Classical spins order too low, which can hide that in the temperature.", "The values leave out spin–orbit coupling.", "The remaining notes are on the crystal's structure and ground state.", "The gap in r²SCAN+U may be too narrow, but a U on Mo or W can also open a gap in a crystal that is really a metal.", "The magnetic orders were compared without spin–orbit coupling, which is strong on W, and can change which is lowest.", "r²SCAN+U can choose the wrong magnetic order, or give one to a crystal that really has none."], "caution": "Some of these results are doubtful; see the notes after them.", "values": {"neel_temperature_K": null, "mean_field_temperature_K": null, "curie_weiss_temperature_K": -55, "model_keeps_the_order": false, "magnon_bandwidth_meV": null, "mean_spins_with_what_they_induce_μB": {"W": 2.0}, "chief_couplings": [{"pair": "W–W", "distance_Å": 5.43, "neighbours": 2, "spins": "opposed", "J_meV": -2.95}, {"pair": "W–W", "distance_Å": 5.46, "neighbours": 4, "spins": "half opposed", "J_meV": 1.17}, {"pair": "W–W", "distance_Å": 5.48, "neighbours": 4, "spins": "half opposed", "J_meV": 0.86}, {"pair": "W–W", "distance_Å": 5.57, "neighbours": 2, "spins": "opposed", "J_meV": -6.31}, {"pair": "W–W", "distance_Å": 7.69, "neighbours": 2, "spins": "parallel", "J_meV": -1.17}, {"pair": "W–W", "distance_Å": 7.78, "neighbours": 2, "spins": "parallel", "J_meV": -0.77}]}, "structure": {"cell": {"a": 5.43, "b": 5.567, "c": 9.44, "beta": 125.44}, "sites": [["Ca", "4e", 0.2626, 0.0487, 0.7488], ["Ti", "2a", 0, 0, 0], ["W", "2d", 0.5, 0, 0.5], ["O", "4e", 0.1596, 0.0254, 0.2478], ["O", "4e", 0.2444, 0.7165, 0.0481], ["O", "4e", 0.3397, 0.2068, 0.0458]], "relaxed_in": "r²SCAN+U (U = 1.4 eV on Ti and 3 eV on W)", "starting_structure": "a calculated one from the Materials Project"}, "ground_state": {"method": "r²SCAN+U", "program": "dft", "energy_above_hull_meV_per_atom": 51, "magnetic_order": "antiferromagnetic"}, "notes_on_the_results": {"notes": ["They are fitted to E = −Σ J e·e over pairs of unit vectors, so a positive J favours parallel spins. There are 7 couplings, out to 9.4 Å, which take in those of longer bonds. Of the couplings, 1 is too small to tell from none, and taken as none. The fit has no separate term for one bond within that reach, at 7.78 Å, so its coupling is either missing or taken in by others. The fit misses the energies by 0.18 meV per spin, where those energies span 25 meV per spin. One of the orders lies 2.5 meV per spin below the calculated order.", "All of one atom's couplings add up to: W +14.6 meV. In such a sum each counts as positive where it favours this order. In the model, parallel spins lie 14 meV per spin above this order, with the structure held.", "Cooled in UppASD, the model ends in a spiral or canted state, 2.3 meV per spin below this order. That gain is 24.2% of the cooled state's energy. In that state the W–W pairs at 5.46 Å that are opposed in this order have a mean cosine of 0.00, and the W–W pairs at 7.69 Å that are parallel in this order have a mean cosine of −1.00.", "In a classical Monte Carlo (UppASD) the cooled state orders at 45 K, against 75 K in mean field. Since that state isn't the collinear order that was calculated, neither of its temperatures is given as a value.", "The remaining notes are on the crystal's structure and ground state.", "The lowest calculated mixture of competing phases rests on the fitted energy of W, with which that metal's compounds are usually off by 0.1 eV for each of its atoms, and seldom by over 0.3. Alloys and other metal-rich compounds of W are left out in r²SCAN+U, and one of them might lower the mixture."]}, "run_times": {"this_property": ["r²SCAN+U single point, 18 runs (spin-polarised): from 20 s (20 atoms, 90 k-points) to 1.8 min (40 atoms, 54 k-points) on 16 vCPUs (AMD EPYC), summing to 16 min.", "UppASD, classical Heisenberg Monte Carlo temperature scan with the model's ground state (4 spins and 32 couplings per cell, supercells of some thousands of spins): 29 s on 16 vCPUs (AMD EPYC).", "Together these used 4.3 vCPU-hours."]}}